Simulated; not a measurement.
{"formula": "Ca2HgAs2", "space_group": "Cmc2_1", "property": "orbital make-up of the electronic states", "method": {"name": "r²SCAN+rVV10, with Löwdin's projections of the states", "program": "our DFT code", "known_error": "In our tests on 61 crystals, our DFT code and VASP agreed within 0.05 eV on a centre and 1 point on a share nine times in ten, but another choice of orbitals often changes a share by 10 to 60% of itself, and typically moves a centre by 0.1 eV, or by 0.3 for an early metal's d and 0.7 for a metal's p."}, "notes": ["Our DFT code projects the states on free atoms' orbitals, made orthogonal by Löwdin's method, and our own script averages over energy, so counts and shares are approximate.", "A shell's centre is the mean energy of the middle 80% of its filled states, over all its element's atoms, and its marks are the means around their 10% and 90% points. Its count includes its share of the bonds, so a formally empty shell has one too.", "Energies are from the valence-band top, and states are counted down to −17 eV. A shell may have gaps between its marks, so its centre is a mean and needn't be a level. Weight in a distant band can pull a mark far out, and the centre too.", "The shares of the highest filled and the lowest empty state are means over any states that are degenerate with them. Those within 0.3 eV can differ, since a flatter band nearby can outweigh that state.", "The rest of the states lies in shells that aren't named, such as most elements' outer s, or in no orbital, as between the atoms. Most metals' empty p shells aren't projected on, so their neighbours' counts and shares take in part of that weight.", "The empty d shell of Ca is projected on for the shares, and not for the counts.", "The d shell of Ca is wide enough to take in part of the neighbours' states, so its weight in the filled states can be too high.", "These states are calculated without spin–orbit coupling, which would split Hg 5d.", "The remaining notes are on the crystal's structure and ground state.", "Without spin–orbit coupling, a narrow gap in r²SCAN+rVV10 of a compound of Sb, Te, Hg or Tl can be too wide as well as too narrow."], "structure": {"cell": {"a": 4.297, "b": 16.412, "c": 7.06}, "sites": [["Ca", "4a", 0, 0.0303, 0], ["Ca", "4a", 0, 0.1993, 0.3468], ["Hg", "4a", 0, 0.4007, 0.1673], ["As", "4a", 0, 0.1813, 0.7824], ["As", "4a", 0, 0.4335, 0.7853]], "relaxed_in": "r²SCAN+rVV10", "starting_structure": "a calculated one, made by putting other elements into a structure from the Materials Project or the Crystallography Open Database and relaxing it with the learned potential PET-OMat"}, "values": {"filled_shells": {"Hg 5d": {"electrons_per_atom": 9.9, "centre_eV": -7.55, "lower_mark_eV": -8.0, "upper_mark_eV": -6.9}, "As 4s": {"electrons_per_atom": 1.8, "centre_eV": -10.51, "lower_mark_eV": -11.2, "upper_mark_eV": -6.5}, "As 4p": {"electrons_per_atom": 4.7, "centre_eV": -2.06, "lower_mark_eV": -4.9, "upper_mark_eV": -0.9}}, "shares_within_0.3_eV_of_the_valence_band_top_percent": {"As 4p": 81, "Ca 3d": 12, "Hg 5d": 4, "the rest": 2}, "shares_within_0.3_eV_of_the_conduction_band_bottom_percent": {"As 4p": 30, "Ca 3d": 20, "As 4s": 16, "Hg 5d": 1, "the rest": 33}, "shares_of_the_highest_filled_state_percent": {"As 4p": 86, "Ca 3d": 7, "Hg 5d": 5, "the rest": 2}, "shares_of_the_lowest_empty_state_percent": {"As 4p": 25, "As 4s": 22, "Ca 3d": 15, "Hg 5d": 1, "the rest": 37}}, "ground_state": {"method": "r²SCAN+rVV10", "program": "our DFT code", "energy_above_hull_meV_per_atom": 0, "magnetic_order": "none"}, "run_times": {"this_property": ["Our DFT code, r²SCAN+rVV10 single point with density of states, 2 runs (10 atoms, 196 k-points, 1,352-point k-mesh for the density of states): 69 to 72 s each on 16 vCPUs (Intel Xeon).", "Of these, the runs added for the analysis of the shells (methods run: r²SCAN+rVV10) used 19 vCPU-minutes.", "Of these, the runs added for the analysis of the band edges (methods run: r²SCAN+rVV10) used 18 vCPU-minutes.", "A calculation may also rest on runs that weren't added for it."]}}